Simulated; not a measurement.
{"formula": "LaNiSn2", "space_group": "Cmcm", "property": "shifts of the vibrations at Γ with pressure", "method": {"name": "harmonic modes at Γ, from force constants by perturbation theory in r²SCAN, in cells with 2% less and more volume, with the shape and atoms relaxed", "program": "The DFT code, with our own scripts for the modes and their slopes", "known_error": "In our only test on a metal, Sb, the slope was nearly twice the measured one, while in 14 insulators without moments, half of 62 measured slopes, all under 10 cm⁻¹ per GPa, were met within 0.4."}, "notes": ["A Grüneisen parameter is −d ln ν/d ln V, and a slope is that times the frequency over the bulk modulus, both at zero pressure and 0 K.", "Under 50 cm⁻¹ neither a Grüneisen parameter nor a slope counts as a value, since a small error in the forces can change them much.", "In our tests, two codes' Grüneisen parameters differed by up to 0.15 for lines above 170 cm⁻¹, and mostly by up to 0.4 for those from 90 to 150, and none under 90 was compared. For a line near 90 cm⁻¹ that pressure softens fast, they were −5.9 and −4.4.", "In our tests on 20 non-magnetic metals in r²SCAN, 1.5 times the k-points along each axis changed the highest line's Grüneisen parameter by 3% or less in 18, and by 10 and 14% in the other two.", "The k-points can move a metal's low modes far: in our tests a denser mesh raised one by half in one metal, and made a large imaginary one real in another.", "The values leave out spin–orbit coupling."], "caution": "Some of these results are doubtful; see the notes after them.", "values": {"highest_mode_slope_cm-1_per_GPa": 5.5, "highest_mode_gruneisen_parameter": 1.91, "least_gruneisen_parameter_of_modes_from_50_cm-1": 1.1, "modes": [{"frequency_cm-1": 28, "symmetry": "B1g", "allowed_in": "Raman", "gruneisen_parameter": null, "slope_cm-1_per_GPa": null, "kinetic_energy_and_motion": "Sn 79%, La 19%"}, {"frequency_cm-1": 63, "symmetry": "B3u", "allowed_in": "infrared", "gruneisen_parameter": 1.6, "slope_cm-1_per_GPa": 1.2, "kinetic_energy_and_motion": "Sn 70%, Ni 22%"}, {"frequency_cm-1": 63, "symmetry": "B1u", "allowed_in": "infrared", "gruneisen_parameter": 1.1, "slope_cm-1_per_GPa": 0.9, "kinetic_energy_and_motion": "Sn 67%, Ni 22%"}, {"frequency_cm-1": 77, "symmetry": "B3g", "allowed_in": "Raman", "gruneisen_parameter": 2.1, "slope_cm-1_per_GPa": 2.0, "kinetic_energy_and_motion": "La 57%, Sn 25%, Ni 17%"}, {"frequency_cm-1": 91, "symmetry": "B1g", "allowed_in": "Raman", "gruneisen_parameter": 1.9, "slope_cm-1_per_GPa": 2.1, "kinetic_energy_and_motion": "Sn 53%, Ni 37%"}, {"frequency_cm-1": 93, "symmetry": "Ag", "allowed_in": "Raman", "gruneisen_parameter": 2.5, "slope_cm-1_per_GPa": 2.9, "kinetic_energy_and_motion": "La 98%"}, {"frequency_cm-1": 99, "symmetry": "B2u", "allowed_in": "infrared", "gruneisen_parameter": 2.0, "slope_cm-1_per_GPa": 2.4, "kinetic_energy_and_motion": "La 56%, Sn 34%"}, {"frequency_cm-1": 99, "symmetry": "B3g", "allowed_in": "Raman", "gruneisen_parameter": 1.4, "slope_cm-1_per_GPa": 1.6, "kinetic_energy_and_motion": "La 36%, Ni 34%, Sn 30%"}, {"frequency_cm-1": 112, "symmetry": "B1g", "allowed_in": "Raman", "gruneisen_parameter": 1.8, "slope_cm-1_per_GPa": 2.5, "kinetic_energy_and_motion": "La 70%, Sn 17%"}, {"frequency_cm-1": 115, "symmetry": "B1u", "allowed_in": "infrared", "gruneisen_parameter": 2.1, "slope_cm-1_per_GPa": 3.0, "kinetic_energy_and_motion": "La 56%, Sn 43%"}, {"frequency_cm-1": 119, "symmetry": "B3u", "allowed_in": "infrared", "gruneisen_parameter": 2.1, "slope_cm-1_per_GPa": 3.0, "kinetic_energy_and_motion": "La 59%, Sn 38%"}, {"frequency_cm-1": 123, "symmetry": "Ag", "allowed_in": "Raman", "gruneisen_parameter": 1.3, "slope_cm-1_per_GPa": 2.0, "kinetic_energy_and_motion": "Sn 100%"}, {"frequency_cm-1": 142, "symmetry": "B2u", "allowed_in": "infrared", "gruneisen_parameter": 1.4, "slope_cm-1_per_GPa": 2.5, "kinetic_energy_and_motion": "Sn 87%"}, {"frequency_cm-1": 143, "symmetry": "Ag", "allowed_in": "Raman", "gruneisen_parameter": 1.6, "slope_cm-1_per_GPa": 2.8, "kinetic_energy_and_motion": "Sn 65%, Ni 34%"}, {"frequency_cm-1": 171, "symmetry": "B3g", "allowed_in": "Raman", "gruneisen_parameter": 2.08, "slope_cm-1_per_GPa": 4.3, "kinetic_energy_and_motion": "Sn 94%"}, {"frequency_cm-1": 185, "symmetry": "B3u", "allowed_in": "infrared", "gruneisen_parameter": 2.14, "slope_cm-1_per_GPa": 4.8, "kinetic_energy_and_motion": "Ni 63%, Sn 37%"}, {"frequency_cm-1": 188, "symmetry": "B1u", "allowed_in": "infrared", "gruneisen_parameter": 1.42, "slope_cm-1_per_GPa": 3.2, "kinetic_energy_and_motion": "Ni 64%, Sn 36%"}, {"frequency_cm-1": 209, "symmetry": "B1g", "allowed_in": "Raman", "gruneisen_parameter": 2.09, "slope_cm-1_per_GPa": 5.3, "kinetic_energy_and_motion": "Sn 51%, Ni 48%"}, {"frequency_cm-1": 210, "symmetry": "B3g", "allowed_in": "Raman", "gruneisen_parameter": 1.61, "slope_cm-1_per_GPa": 4.1, "kinetic_energy_and_motion": "Sn 51%, Ni 49%"}, {"frequency_cm-1": 231, "symmetry": "B2u", "allowed_in": "infrared", "gruneisen_parameter": 1.82, "slope_cm-1_per_GPa": 5.2, "kinetic_energy_and_motion": "Ni 75%, Sn 24%"}, {"frequency_cm-1": 238, "symmetry": "Ag", "allowed_in": "Raman", "gruneisen_parameter": 1.91, "slope_cm-1_per_GPa": 5.5, "kinetic_energy_and_motion": "Ni 66%, Sn 34%"}], "bulk_modulus_GPa": 82, "percent_change_of_axes_for_1_percent_of_volume": {"a": 0.45, "b": 0.26, "c": 0.3}}, "structure": {"cell": {"a": 4.529, "b": 18.294, "c": 4.548}, "sites": [["La", "4c", 0, 0.1097, 0.25], ["Ni", "4c", 0, 0.3173, 0.25], ["Sn", "4c", 0, 0.453, 0.25], ["Sn", "4c", 0, 0.7496, 0.25]], "relaxed_in": "r²SCAN", "starting_structure": "a calculated one from the Materials Project"}, "ground_state": {"method": "r²SCAN", "program": "dft", "energy_above_hull_meV_per_atom": 0, "magnetic_order": "none"}, "notes_on_the_results": {"notes": ["If it's really a metal, free electrons largely hide the infrared lines.", "A separate calculation of its harmonic spectrum, by frozen waves, found no imaginary mode at its own wavevectors."]}, "run_times": {"this_property": ["r²SCAN relaxation in a fixed cell, 6 runs (8 atoms, 540 k-points): from 8 s (2 steps) to 26 s (4 steps) on 16 vCPUs (AMD EPYC), summing to 1.8 min.", "r²SCAN DFPT Γ-point phonons with their ground state, 3 runs (8 atoms, 540 k-points): 20 to 22 min each on 16 vCPUs (AMD EPYC), summing to 62 min.", "Together these used 17 vCPU-hours."]}}